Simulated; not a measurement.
{"formula": "TiFe2Ni9", "space_group": "P4/mmm", "property": "magnetic ground state among collinear orders", "method": {"name": "r²SCAN", "program": "dft", "known_error": "On metals of V to Ni other than oxides and halides in our tests, it told rightly whether a magnet has a net moment or is an antiferromagnet in 82 of 96, made strong magnets' net moments 14% too large on average, and gave moments to 13 of 22 that have no magnetic order. Its competing phases and elements may have used any of our builds. Put on one zero, their energies agreed within 0.13 meV per atom in nine of ten, but about one magnetic run in fifty ended in another state."}, "notes": ["The moments are spins alone, and a site's is that within a sphere whose radius is about 0.4 of its atom's shortest bond.", "A label such as Ni1 counts that element's sites, in the structure's order.", "Moments that are too large can reverse the polarisation's sign, as they do in iron.", "r²SCAN puts the magnetic metals Cr, Fe and Co too low in energy beside many of their compounds, so one that has been made can seem unstable, most of all where that element is among its competing phases.", "In our tests r²SCAN made most magnetic metals' net moments too large, a few by over half. A weak moment can be several times too large, and even a large one may not be real."], "caution": "Some of these results are doubtful; see the notes after them.", "structure": {"cell": {"a": 3.535, "c": 10.611}, "sites": [["Ti", "1a", 0, 0, 0], ["Fe", "2g", 0, 0, 0.3365], ["Ni", "1c", 0.5, 0.5, 0], ["Ni", "2e", 0, 0.5, 0.5], ["Ni", "2h", 0.5, 0.5, 0.3348], ["Ni", "4i", 0, 0.5, 0.1711]], "relaxed_in": "r²SCAN", "starting_structure": "a calculated one from the Alexandria database"}, "values": {"magnetic_order": "ferromagnetic", "kind_of_order_is_decided_in_this_method": false, "net_moment_μB_per_formula_unit": 10.85, "magnetisation_T": 0.95, "site_moments_μB": {"Ti": -0.13, "Fe": 3.25, "Ni1": 0.18, "Ni2": 0.81, "Ni3": 0.74, "Ni4": 0.48}, "spin_polarisation_at_fermi_level_percent": -61, "list_of_orders": [{"order": "parallel spins", "energy_meV_per_magnetic_atom": 0}, {"order": "spins opposed in none of the Fe–Fe pairs at 3.47 Å, none at 3.53 Å and all at 7.14 Å", "energy_meV_per_magnetic_atom": 2.1}, {"order": "spins opposed in none of the Fe–Fe pairs at 3.47 Å, 1/4 at 3.53 Å and none at 7.14 Å", "energy_meV_per_magnetic_atom": 59}, {"order": "spins opposed in all of the Fe–Fe pairs at 3.47 Å, none at 3.53 Å and none at 7.14 Å", "energy_meV_per_magnetic_atom": 62}]}, "ground_state": {"method": "r²SCAN", "program": "dft", "energy_above_hull_meV_per_atom": 22}, "notes_on_the_results": {"notes": ["By their coarse meshes of k-points, the list's energies can be several meV off.", "The polarisation is averaged over about 0.1 eV, and is negative since it favours the minority spin.", "The magnetic order is undecided, since the lowest states are too close to rank with confidence. One of them has opposed spins and no net moment, and the values are for another.", "This is the lowest state found from 15 collinear starts. The list's distances and energies, per magnetic atom, are from rougher runs with fewer k-points, on the structure relaxed from parallel spins. With the full k-points, and relaxed only where that promised a gain, the best other state lies 3.0 meV per magnetic atom higher. The list leaves out further states, from +73 up. The atoms that count as magnetic here are all of the Fe and 4/9 of the Ni."]}}